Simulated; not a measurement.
{"title": "On β-Si₃N₄(0001) with 6.0 F and 6.0 NH per nm², SiCl(CH₃)₃ hands one Cl to one Si atom, and leaves with one of the surface's halogen atoms", "sort": "barrier of a ligand exchange", "process": "A model of a step in thermal atomic layer etching. Materials and reagents are varied systematically, so this pair needn't be a known or workable etch.", "equation": "F* + SiCl(CH₃)₃ → Cl* + SiF(CH₃)₃", "notation": "A star marks what is bound to the surface. Each gas is the one written molecule, though some would condense or form dimers, as those of Al and Ga do strongly.", "surface": "β-Si₃N₄(0001) with 6.0 F and 6.0 NH per nm². The reacting atom is one of the top Si atoms, chosen for its bonds to F. It starts with 3 N and 1 F as neighbours, of which 1 F is terminal. Only paths that hand the ligand to that atom were searched.", "series": [{"series": "On fluorides and fluorinated surfaces, SiCl(CH₃)₃ hands one Cl to a metal atom, and leaves with one of the surface's halogen atoms", "what_changes": "the surface", "here": "β-Si₃N₄(0001) with 6.0 F and 6.0 NH per nm²"}, {"series": "On β-Si₃N₄(0001) with 6.0 F and 6.0 NH per nm², a reagent hands one Cl to one Si atom, and leaves with one of the surface's halogen atoms", "what_changes": "the reagent", "here": "SiCl(CH₃)₃"}, {"series": "On β-Si₃N₄(0001) with 6.0 F and 6.0 NH per nm², a compound of Si hands one Cl to one Si atom, and leaves with one of the surface's halogen atoms", "what_changes": "the ligands that stay", "here": "SiCl(CH₃)₃"}, {"series": "On β-Si₃N₄(0001) with 6.0 F and 6.0 NH per nm², Si(CH₃)₃L hands one L to one Si atom, and leaves with one of the surface's halogen atoms", "what_changes": "the ligand L", "here": "Cl"}], "method": {"slab": "The slab was cut from the bulk crystal, with five atomic planes. Its lowest layers are held at the bulk's places, and their cut bonds are capped with H. Its top was annealed with the learned potential PET-MAD-S 1.6, and r²SCAN+rVV10 then chose among several forms. For this record DFT relaxed all but the 60 held atoms of the slab's 141 (Si₄₅N₆₀H₂₇F₉), in a periodic cell of 13.16 by 13.16 Å at 120° (1.50 nm²) that is 27.5 Å high.", "dft": "Plane-wave PAW DFT, with a cutoff of 570 eV (around which the plane waves fade out), the Γ point alone, Gaussian smearing of 0.02 eV and a dipole correction. Each gas is one molecule in a box, at the same cutoff. Structures were converged on r²SCAN+rVV10's own forces, to 0.03 eV/Å unless a doubt says otherwise, by our optimiser, in which a learned potential only chooses the next point. Each energy is then a single point with a search for lower electronic states, magnetic ones included. The values in HSE06-D3(BJ), rev-vdW-DF2, RPBE and ωB97M-V are such single points on r²SCAN+rVV10's structures, and not those methods' own minima or saddles. RPBE has no dispersion term, so can put a state that dispersion binds, as it does a large adsorbed molecule, far too high.", "search": "Paths were searched with the potential PET-MAD (PET-MAD-S 1.6, learned from r²SCAN without spin), with D3(BJ) added. From 1 choice of reacting atoms it relaxed 219 poses with the bonds half made, tried to climb from 31 of them to saddles, and drove the bonds from 20 other starts, and found 50 paths, repeats included. 2 of the lowest paths were then tried in DFT. The record gives one that runs downhill from the gas if there is one, and otherwise the lowest, preferring those without side reactions. Each saddle has a negative curvature in DFT, and was followed down on both sides. A lower path, or another reaction altogether, may exist. Any barrier between the gas and the path's start wasn't searched for in DFT. Where a path's products lie above its saddle, it was ranked mostly by their energy in the potential. The potential also searched for deeper bound states, from about 30 starts in which the ligand had already passed. By the potential, none was deep enough for its rise to the products to exceed the path's largest.", "clusters": "A value “on a cluster” is the slab's in ωB97M-V, plus the named method's less ωB97M-V's on C3H15ClFN3Si2, which is cut from each structure around the reacting atoms, with H on its 5 cut bonds. A gas is its own cluster. Those runs are the DFT code's, all-electron and scalar-relativistic, with the functionals in x2c-TZVPPall with added diffuse functions, and with no counterpoise correction. CCSD(T) is on restricted Hartree–Fock orbitals, with a frozen core and frozen natural orbitals, in x2c-TZVPPall, and MP2 adds the step to x2c-QZVPPall with diffuse functions, without extrapolating. Whatever the cluster leaves out, such as most of a molecule's binding by dispersion, stays the hybrid's. As a test of the cut, the change from r²SCAN+rVV10 to ωB97M-V in the barrier differs by 0.04 eV between cluster and slab, or 2% of that value.", "zero_point_terms": "They are harmonic, from the vibrations of 20 atoms at and around the reacting bonds, with all the others held.", "warnings": "The optimiser's points go through the program's interface for dynamics, which can warn of a trajectory's energy whenever the search jumps to an unrelated structure. A real change of electronic state at a given structure shows against its single point, and is then listed as a doubt."}, "known_errors": ["This sort missed our check against the temperatures at which chlorosilanes begin to exchange Cl for F on fluoride powders, which tests only an order. Over 14 cases, the path's highest point over the free reagent in r²SCAN+rVV10 put 16 of 22 like pairs (73%) in the measured order, where the mark was 75% and chance gives 50%. No other reagent or sort of surface was tested. Si(CH₃)₄, which doesn't react, lay above SiCl₄ on 5 of the 5 fluorides that have both values, where the mark was 5 of 6. No single step's measured barrier was found.", "A search with twice the effort and another seed led DFT to a highest saddle or a product over 0.1 eV lower in 8 of 28 repeated cases (by up to 1.19 eV), and to another sort of outcome in 3. On bare oxides alone, it found a lower one in 4 of 7. A finer k-mesh changed 14 cases' energies by 0.003 eV on average (0.4% of their mean size), and by at most 0.01.", "Molecules and crystals passed our check of the changes between like cases, against measured or tabulated enthalpies, which include the vibrations that these energies lack. r²SCAN+rVV10's mean errors, with their shares of the enthalpies' mean size, were 0.17 eV (5%) for 19 sublimations of halides, 0.10 eV (9%) for 13 gaseous dimers and adducts, 0.31 eV (33%) for 9 gas reactions that each exchange two to four F for Cl (half of it from InF₃ alone) and 0.33 eV (35%) for 4 reactions that form gaseous acetylacetonates. In the first two groups its values mostly lie above the enthalpies. On r²SCAN+rVV10's structures the four shares were 4, 8, 50 and 52% in HSE06-D3(BJ); 11, 10, 39 and 46% in rev-vdW-DF2; 43, 42, 41 and 53% in RPBE; 4, 5, 35 and 24% in ωB97M-V.", "Energies are electronic ones, extrapolated to no smearing, with no zero-point, thermal or entropy terms and no spin–orbit coupling. They hold for this slab and coverage, and the slab's size wasn't varied for this case."], "reacting_bonds": {"site_and_mechanism": "Si goes to a terminal F of the same Si atom", "bonds_to_form": ["Cl143–Si85", "Si142–F133"], "bonds_to_break": ["Si142–Cl143"], "bonds_free_to_break_or_stay": ["F133–Si85"]}, "outcome": "One saddle was found on the path.", "values": [{"quantity": "barrier", "definition": "The energy of the saddle less that of the adsorbed complex. The path itself starts 0.15 eV above the latter, and no barrier between those two was calculated.", "eV": {"r²SCAN+rVV10": 2.45, "CCSD(T) on a cluster": 2.55, "HSE06-D3(BJ)": 2.46, "rev-vdW-DF2": 2.37, "RPBE": 3.02, "ωB97M-V": 2.4}, "agreement": "The slab's 4 methods with dispersion span 0.09 eV, or 4% of r²SCAN+rVV10's value.", "zero_point_term_to_add_eV": {"r²SCAN+rVV10": 0.01}}, {"quantity": "saddle's energy from the gas", "definition": "The energy of the saddle less that of the reactants apart. It's negative where the saddle lies below the gas's level.", "eV": {"r²SCAN+rVV10": 1.99, "CCSD(T) on a cluster": 2.06, "HSE06-D3(BJ)": 1.94, "rev-vdW-DF2": 1.98, "RPBE": 3.25, "ωB97M-V": 1.91}, "agreement": "The slab's 4 methods with dispersion agree on the sign, and span 0.08 eV, or 4% of r²SCAN+rVV10's value. RPBE, without dispersion, has the same sign as r²SCAN+rVV10.", "zero_point_term_to_add_eV": {"r²SCAN+rVV10": 0.04}}, {"quantity": "reverse barrier", "definition": "The energy of the saddle less that of the path's end.", "eV": {"r²SCAN+rVV10": 2.33, "CCSD(T) on a cluster": 2.43, "HSE06-D3(BJ)": 2.36, "rev-vdW-DF2": 2.24, "RPBE": 2.62, "ωB97M-V": 2.3}, "agreement": "The slab's 4 methods with dispersion span 0.12 eV, or 5% of r²SCAN+rVV10's value.", "zero_point_term_to_add_eV": {"r²SCAN+rVV10": 0.01}}, {"quantity": "largest rise", "definition": "Each method's own largest rise from one state to a later one, between the reactants and the products, among the states that it calculated. In r²SCAN+rVV10 it's from the adsorbed complex to the saddle.", "eV": {"r²SCAN+rVV10": 2.45, "CCSD(T) on a cluster": 2.55, "HSE06-D3(BJ)": 2.46, "rev-vdW-DF2": 2.37, "RPBE": 3.25, "ωB97M-V": 2.4}, "agreement": "The slab's 4 methods with dispersion span 0.09 eV, or 4% of r²SCAN+rVV10's value.", "zero_point_term_to_add_eV": {"r²SCAN+rVV10": 0.01}}, {"quantity": "adsorption energy", "definition": "The energy of the adsorbed complex less that of the reactants apart. It's negative where the gas binds, before it reacts. Only places near the reacting sites were searched.", "eV": {"r²SCAN+rVV10": -0.46, "CCSD(T) on a cluster": -0.49, "HSE06-D3(BJ)": -0.52, "rev-vdW-DF2": -0.39, "RPBE": 0.23, "ωB97M-V": -0.49}, "agreement": "The slab's 4 methods with dispersion agree on the sign, and span 0.13 eV, or 28% of r²SCAN+rVV10's value. RPBE, without dispersion, has the opposite sign to r²SCAN+rVV10.", "zero_point_term_to_add_eV": {"r²SCAN+rVV10": 0.03}}, {"quantity": "reaction energy", "definition": "The energy of the products apart less that of the reactants apart. It's negative where the step releases energy. The surface after was relaxed from this path's end, and may not be in its lowest form.", "eV": {"r²SCAN+rVV10": 0.26, "CCSD(T) on a cluster": 0.24, "HSE06-D3(BJ)": 0.18, "rev-vdW-DF2": 0.23, "RPBE": 0.35, "ωB97M-V": 0.22}, "agreement": "The slab's 4 methods with dispersion agree on the sign, and span 0.08 eV, or 31% of r²SCAN+rVV10's value. RPBE, without dispersion, has the same sign as r²SCAN+rVV10.", "zero_point_term_to_add_eV": {"r²SCAN+rVV10": -0.01}}, {"quantity": "reaction energy before anything leaves", "definition": "The energy of the path's end less that of the reactants apart.", "eV": {"r²SCAN+rVV10": -0.33, "CCSD(T) on a cluster": -0.36, "HSE06-D3(BJ)": -0.42, "rev-vdW-DF2": -0.26, "RPBE": 0.63, "ωB97M-V": -0.39}, "agreement": "The slab's 4 methods with dispersion agree on the sign, and span 0.16 eV, or 48% of r²SCAN+rVV10's value. RPBE, without dispersion, has the opposite sign to r²SCAN+rVV10.", "zero_point_term_to_add_eV": {"r²SCAN+rVV10": 0.03}}, {"quantity": "desorption energy of what leaves", "definition": "The energy of the products apart less that of the path's end. It includes the surface's relaxation afterwards, and no barrier to it was searched for.", "eV": {"r²SCAN+rVV10": 0.59, "CCSD(T) on a cluster": 0.6, "HSE06-D3(BJ)": 0.6, "rev-vdW-DF2": 0.49, "RPBE": -0.28, "ωB97M-V": 0.62}, "agreement": "The slab's 4 methods with dispersion agree on the sign, and span 0.13 eV, or 22% of r²SCAN+rVV10's value. RPBE, without dispersion, has the opposite sign to r²SCAN+rVV10.", "zero_point_term_to_add_eV": {"r²SCAN+rVV10": -0.04}}], "rate_constants": {"about": "log₁₀ of rates in s⁻¹ over one saddle at one site, by harmonic transition-state theory. Each takes its method's energies, and r²SCAN+rVV10's quantum vibrations of the atoms that the zero-point terms cover, with those under 50 cm⁻¹ raised to that. The spread is that of the methods with dispersion. It isn't the whole error, since tunnelling, other paths, anharmonic motion and the other atoms' entropy are left out. None is given where a barrier is too low for the theory, or from a molecule that the method binds by under 3kT. They haven't been checked against measurements, and aren't rates of growth or etching.", "tables": [{"of": "From the gas over the saddle. It's for a free site and an ideal gas at 1 Torr, and holds while adsorbed molecules mostly desorb again. None is given where they would mostly fill the site.", "rates": [{"celsius": 150, "log10_per_second": {"r²SCAN+rVV10": -25.1, "CCSD(T) on a cluster": -25.9, "HSE06-D3(BJ)": -24.4, "rev-vdW-DF2": -24.9, "RPBE": -40.0, "ωB97M-V": -24.0}, "spread_in_decades": 1.9}, {"celsius": 250, "log10_per_second": {"r²SCAN+rVV10": -20.3, "CCSD(T) on a cluster": -21.0, "HSE06-D3(BJ)": -19.8, "rev-vdW-DF2": -20.2, "RPBE": -32.4, "ωB97M-V": -19.5}, "spread_in_decades": 1.5}, {"celsius": 350, "log10_per_second": {"r²SCAN+rVV10": -17.1, "CCSD(T) on a cluster": -17.6, "HSE06-D3(BJ)": -16.6, "rev-vdW-DF2": -16.9, "RPBE": -27.2, "ωB97M-V": -16.4}, "spread_in_decades": 1.2}]}, {"of": "From the adsorbed complex over the saddle. The molecule can desorb instead, so this doesn't rank gases by how readily they react.", "rates": [{"celsius": 150, "log10_per_second": {"r²SCAN+rVV10": -18.3, "CCSD(T) on a cluster": -19.5, "HSE06-D3(BJ)": -18.4, "rev-vdW-DF2": -17.4, "RPBE": null, "ωB97M-V": -17.7}, "spread_in_decades": 2.1}, {"celsius": 250, "log10_per_second": {"r²SCAN+rVV10": -12.7, "CCSD(T) on a cluster": -13.7, "HSE06-D3(BJ)": -12.8, "rev-vdW-DF2": -12.0, "RPBE": null, "ωB97M-V": -12.2}, "spread_in_decades": 1.7}, {"celsius": 350, "log10_per_second": {"r²SCAN+rVV10": -8.9, "CCSD(T) on a cluster": -9.8, "HSE06-D3(BJ)": -9.0, "rev-vdW-DF2": -8.3, "RPBE": null, "ωB97M-V": -8.5}, "spread_in_decades": 1.5}]}, {"of": "Backwards from the path's end over the saddle. The molecule can desorb instead, so this doesn't rank gases by how readily they react.", "rates": [{"celsius": 150, "log10_per_second": {"r²SCAN+rVV10": -16.3, "CCSD(T) on a cluster": -17.5, "HSE06-D3(BJ)": -16.6, "rev-vdW-DF2": -15.3, "RPBE": null, "ωB97M-V": -15.9}, "spread_in_decades": 2.2}, {"celsius": 250, "log10_per_second": {"r²SCAN+rVV10": -11.0, "CCSD(T) on a cluster": -11.9, "HSE06-D3(BJ)": -11.3, "rev-vdW-DF2": -10.2, "RPBE": null, "ωB97M-V": -10.7}, "spread_in_decades": 1.7}, {"celsius": 350, "log10_per_second": {"r²SCAN+rVV10": -7.4, "CCSD(T) on a cluster": -8.2, "HSE06-D3(BJ)": -7.6, "rev-vdW-DF2": -6.7, "RPBE": null, "ωB97M-V": -7.1}, "spread_in_decades": 1.5}]}]}, "states": {"about": "All of these are r²SCAN+rVV10's, unless a key names another method. An atom's number is its place in the cell, and a bonded neighbour is any atom within about 1.3 times the sum of the covalent radii, which at a saddle can be a mere contact. Energies count from the surface before the step, with any arriving gas far away. An imaginary wavenumber is from DFT's curvature along a direction that the optimiser's model gave, so its size is a lower limit. Stiff vibrations are the harmonic ones above 1300 cm⁻¹, of the atoms around the reacting bonds alone. A slab's gap and edges are those of the whole thin slab at its k-points, surface states and underside included, so they aren't the material's own. Where a molecule has no bound empty level, its LUMO is a state of its box. The dipole is the whole cell's, and is positive where its positive end is on top.", "in_order": [{"state": "the surface before the step", "is": "a minimum", "lengths_Å": {"F133–Si85": 1.59}, "stiff_vibrations_per_cm": [3558], "bonded_neighbours_Å": {"Si85": "F133 1.59, N99 1.69, N94 1.71, N79 1.72", "F133": "Si85 1.59"}, "bader_charges_e": {"Si85": 3.27, "F133": -0.88}, "gap_eV": {"r²SCAN+rVV10": 4.66, "HSE06-D3(BJ)": 5.05}, "band_edges_from_the_vacuum_eV": {"r²SCAN+rVV10": {"highest_filled": -6.26, "lowest_empty": -1.6}, "HSE06-D3(BJ)": {"highest_filled": -6.92, "lowest_empty": -1.87}}, "dipole_e_Å": -0.94}, {"state": "the arriving gas", "is": "a molecule of SiC₃H₉Cl", "lengths_Å": {"Si142–Cl143": 2.08}, "bonded_neighbours_Å": {"Si142": "C148 1.86, C144 1.86, C152 1.86, Cl143 2.08", "Cl143": "Si142 2.08"}, "bader_charges_e": {"Si142": 2.96, "Cl143": -0.81}, "homo_lumo_gap_eV": {"r²SCAN+rVV10": 7.08, "HSE06-D3(BJ)": 7.34}}, {"state": "the adsorbed complex", "is": "a minimum off the path, the lowest that was found with the gas whole, which may lie at another site", "energy_eV": -0.46, "lengths_Å": {"Si142–Cl143": 2.1, "Cl143–H128": 2.68, "Cl143–F134": 3.06}, "bonded_neighbours_Å": {"H128": "N104 1.02", "F134": "Si86 1.59", "Si142": "C144 1.86, C152 1.86, C148 1.86, Cl143 2.10", "Cl143": "Si142 2.10"}, "bader_charges_e": {"H128": 0.43, "F134": -0.88, "Si142": 2.95, "Cl143": -0.79, "sum over the atoms from the gas": 0.04}, "gap_eV": {"r²SCAN+rVV10": 4.66, "HSE06-D3(BJ)": 5.05}, "dipole_e_Å": -0.56}, {"state": "the path's start", "is": "a minimum", "energy_eV": -0.3, "lengths_Å": {"Cl143–Si85": 3.96, "Si142–F133": 3.49, "Si142–Cl143": 2.08, "F133–Si85": 1.59}}, {"state": "the saddle", "is": "a saddle", "energy_eV": 1.99, "lengths_Å": {"Cl143–Si85": 2.34, "Si142–F133": 1.77, "Si142–Cl143": 2.72, "F133–Si85": 2.01}, "angles_deg": {"Si142–Cl143–Si85": 86, "F133–Si85–Cl143": 73, "Cl143–Si142–F133": 67, "Si85–F133–Si142": 133}, "imaginary_wavenumber_per_cm": 98, "bonded_neighbours_Å": {"Si85": "N99 1.69, N94 1.72, N79 1.80, F133 2.01, Cl143 2.34", "F133": "Si142 1.77, Si85 2.01", "Si142": "F133 1.77, C152 1.86, C144 1.86, C148 1.86, Cl143 2.72", "Cl143": "Si85 2.34, Si142 2.72"}, "bader_charges_e": {"Si85": 3.16, "F133": -0.92, "Si142": 2.99, "Cl143": -0.73}, "gap_eV": {"r²SCAN+rVV10": 4.53, "HSE06-D3(BJ)": 5.05}, "dipole_e_Å": -0.64}, {"state": "the path's end", "is": "a minimum", "energy_eV": -0.33, "lengths_Å": {"Cl143–Si85": 2.06, "Si142–F133": 1.63, "Si142–Cl143": 3.75, "F133–Si85": 4.3}, "bonded_neighbours_Å": {"Si85": "N99 1.69, N94 1.72, N79 1.73, Cl143 2.06", "F133": "Si142 1.63", "Si142": "F133 1.63, C152 1.85, C148 1.85, C144 1.85", "Cl143": "Si85 2.06"}, "bader_charges_e": {"Si85": 3.18, "F133": -0.89, "Si142": 3.05, "Cl143": -0.79}, "gap_eV": {"r²SCAN+rVV10": 4.66, "HSE06-D3(BJ)": 5.05}, "dipole_e_Å": -0.59}, {"state": "the surface after the step", "is": "a minimum", "lengths_Å": {"Cl143–Si85": 2.07}, "stiff_vibrations_per_cm": [3559], "bonded_neighbours_Å": {"Si85": "N99 1.69, N94 1.72, N79 1.73, Cl143 2.07", "Cl143": "Si85 2.07"}, "bader_charges_e": {"Si85": 3.18, "Cl143": -0.79}, "gap_eV": {"r²SCAN+rVV10": 4.66, "HSE06-D3(BJ)": 5.05}, "band_edges_from_the_vacuum_eV": {"r²SCAN+rVV10": {"highest_filled": -6.3, "lowest_empty": -1.64}, "HSE06-D3(BJ)": {"highest_filled": -6.95, "lowest_empty": -1.9}}, "dipole_e_Å": -0.97}, {"state": "the leaving gas", "is": "a molecule of SiC₃H₉F", "lengths_Å": {"Si142–F133": 1.61}, "bonded_neighbours_Å": {"F133": "Si142 1.61", "Si142": "F133 1.61, C152 1.86, C148 1.86, C144 1.86"}, "bader_charges_e": {"F133": -0.88, "Si142": 3.06}, "homo_lumo_gap_eV": {"r²SCAN+rVV10": 7.31, "HSE06-D3(BJ)": 7.63}}]}, "structures": {"about": "Positions in Å of the reacting groups and the atoms that hold them, with the vacuum along +z. The minima and saddles are r²SCAN+rVV10's. The slab is periodic in its plane, so two bonded atoms may be printed a cell apart.", "the path's start": "N79 1.99 1.40 11.53; Si85 1.55 2.22 12.98; N94 2.19 3.80 13.12; N99 -0.14 2.35 12.95; F133 2.04 1.37 14.24; Si142 2.79 2.04 17.58; Cl143 1.67 3.57 16.70; C144 1.71 0.53 17.63; H145 1.37 0.27 16.63; H146 2.27 -0.32 18.03; H147 0.84 0.69 18.26; C148 4.31 1.75 16.54; H149 4.05 1.17 15.65; H150 4.78 2.68 16.23; H151 5.05 1.17 17.10; C152 3.26 2.63 19.28; H153 2.37 2.84 19.88; H154 3.85 1.87 19.80; H155 3.85 3.55 19.23", "the saddle": "N79 1.95 1.40 11.66; Si85 1.46 2.23 13.18; N94 2.21 3.78 13.16; N99 -0.20 2.39 12.88; F133 2.81 1.18 14.23; Si142 3.02 0.88 15.97; Cl143 0.77 2.31 15.42; C144 1.75 -0.30 16.62; H145 1.10 -0.66 15.82; H146 2.24 -1.16 17.08; H147 1.10 0.18 17.36; C148 4.59 -0.10 15.85; H149 4.48 -1.03 15.31; H150 5.44 0.46 15.46; H151 4.84 -0.37 16.88; C152 3.47 2.45 16.85; H153 2.68 2.77 17.54; H154 4.40 2.32 17.40; H155 3.61 3.27 16.15", "the path's end": "N79 1.98 1.39 11.57; Si85 1.51 2.23 13.01; N94 2.19 3.80 13.11; N99 -0.17 2.40 12.93; F133 4.58 -0.11 14.88; Si142 4.86 -0.28 16.49; Cl143 1.91 1.36 14.83; C144 3.41 -1.21 17.17; H145 3.30 -2.17 16.68; H146 3.53 -1.38 18.24; H147 2.47 -0.65 17.03; C148 6.44 -1.23 16.64; H149 6.37 -2.20 16.14; H150 7.28 -0.69 16.20; H151 6.68 -1.41 17.69; C152 5.00 1.44 17.16; H153 4.08 2.01 17.01; H154 5.21 1.43 18.24; H155 5.81 1.98 16.67"}, "notes_on_the_results": {"doubts": ["The crystal's own narrow channels run straight through the slab, to its held back. Its lowest empty level lies at its back."]}, "run_times": ["search for a molecule's low forms with the learned potential OrbMol-v2, 2 runs (14 atoms): 22 to 32 s each on 8 vCPUs (AMD EPYC).", "search for the step's paths with the learned potential PET-MAD and D3(BJ) (155 atoms): 2,963 s on 16 vCPUs (Intel Xeon).", "r²SCAN+rVV10 relaxation, with the learned potential PET-MAD choosing the steps, 6 runs (141 to 155 atoms): 56 to 109 s each on 16 vCPUs (AMD EPYC, Intel Xeon).", "r²SCAN+rVV10 single point, with a search for lower electronic states, 9 runs (141 to 155 atoms): 64 to 127 s each on 16 vCPUs (AMD EPYC, Intel Xeon, Intel Xeon 6975P-C).", "r²SCAN+rVV10 relaxation of a molecule in the DFT code, with the learned potential PET-MAD choosing the steps, 3 runs (14 atoms): 24 to 39 s each on 8 vCPUs (AMD EPYC, Intel Xeon).", "r²SCAN+rVV10 single point of a molecule in the DFT code, with a search for lower electronic states, 5 runs (14 atoms): 28 to 63 s each on 8 vCPUs (AMD EPYC, Intel Xeon).", "r²SCAN+rVV10 search for saddles and their ends in the DFT code, with the learned potential PET-MAD choosing the steps (155 atoms): 1,449 s on 16 vCPUs (Intel Xeon).", "rev-vdW-DF2 single point of a molecule in the DFT code, with a search for lower electronic states, 4 runs (14 atoms): 29 to 47 s each on 8 vCPUs (AMD EPYC, Intel Xeon).", "RPBE single point of a molecule in the DFT code, with a search for lower electronic states, 4 runs (14 atoms): 9 to 30 s each on 8 vCPUs (AMD EPYC).", "HSE06-D3(BJ) single point of a molecule in the DFT code, with a search for lower electronic states, 4 runs (14 atoms): 36 to 60 s each on 8 vCPUs (AMD EPYC).", "ωB97M-V single point of a molecule in the DFT code, with a search for lower electronic states, 2 runs (14 atoms): 119 to 158 s each on 8 vCPUs (AMD EPYC, AMD EPYC 9755).", "rev-vdW-DF2 single point, with a search for lower electronic states, 2 runs (141 atoms): 42 to 78 s each on 16 vCPUs (AMD EPYC, Intel Xeon).", "RPBE single point, with a search for lower electronic states, 2 runs (141 atoms): 25 to 34 s each on 16 vCPUs (AMD EPYC).", "HSE06-D3(BJ) single point, with a search for lower electronic states, 2 runs (141 atoms): 13 to 18 s each on one H200.", "ωB97M-V single point, with a search for lower electronic states, 2 runs (141 atoms): 26 to 32 s each on one H200.", "rev-vdW-DF2 single points on 4 structures in the DFT code, with a search for lower electronic states (155 atoms): 239 s on 16 vCPUs (Intel Xeon).", "RPBE single points on 4 structures in the DFT code, with a search for lower electronic states (155 atoms): 236 s on 16 vCPUs (Intel Xeon 6975P-C).", "HSE06-D3(BJ) single points on 4 structures in the DFT code, with a search for lower electronic states (155 atoms): 1,012 s on 16 vCPUs (AMD EPYC).", "ωB97M-V single points on 4 structures in the DFT code, with a search for lower electronic states (155 atoms): 4,771 s on 16 vCPUs (Intel Xeon).", "r²SCAN+rVV10 force constants by finite differences in the DFT code, 5 runs (141 to 155 atoms): 315 to 2,894 s each on 16 vCPUs (AMD EPYC, Intel Xeon, Intel Xeon 6975P-C).", "r²SCAN+rVV10 force constants by finite differences in the DFT code, 2 runs (14 atoms): 345 to 357 s each on 8 vCPUs (AMD EPYC).", "search for bound states with the learned potential PET-MAD and D3(BJ) (155 atoms): 475 s on 16 vCPUs (AMD EPYC).", "search for low forms with the learned potential PET-MAD and D3(BJ) (141 atoms): 1,810 s on 16 vCPUs (AMD EPYC).", "r²SCAN+rVV10 relaxation of a molecule in the DFT code, with the learned potential OrbMol-v2 choosing the steps, 2 runs (14 atoms): 19 to 33 s each on 16 vCPUs (AMD EPYC).", "a run of the DFT code that needed more memory, 2 runs (14 atoms): 55 to 87 s each on 8 vCPUs (AMD EPYC).", "ωB97M-V single point of a molecule in the DFT code, with a search for lower electronic states, 2 runs (14 atoms): 18 to 19 s each on one H200.", "single points of a molecule or a capped cluster in HSE06-D3(BJ), ωB97M-V, r²SCAN+rVV10, in a triple-zeta basis, in the DFT code, 7 runs (11 to 25 atoms): 5 to 47 s each on 8 vCPUs (AMD EPYC, Intel Xeon).", "CCSD(T) of a molecule or a capped cluster in a triple-zeta basis, with MP2 in a quadruple-zeta one, in the DFT code, 4 runs (11 to 14 atoms): 26 to 161 s each on 8 vCPUs (AMD EPYC, Intel Xeon).", "CCSD(T) of a molecule or a capped cluster in a triple-zeta basis, with MP2 in a quadruple-zeta one, in the DFT code, 3 runs (25 atoms): 49 to 62 s each on 32 vCPUs (AMD EPYC)."]}